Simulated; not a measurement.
{"formula": "YInGa2S6", "space_group": "C2/c", "property": "relaxed structure and formation energy", "method": {"name": "r²SCAN", "program": "dft", "known_error": "On compounds other than oxides and halides in our tests, it missed measured formation enthalpies by 0.06 eV per atom and volumes by 1.6% on average. Its competing phases and elements may have used one too. Put on one zero, their energies agreed within 0.13 meV per atom in nine of ten, but about one magnetic run in fifty ended in another state."}, "notes": ["A learned potential took the relaxation's first steps, and DFT finished it. No distortion of lower symmetry was looked for, except any that an order of spins or orbitals brings, so the crystal may be unstable against one.", "The hull is built from a list of measured and predicted phases of these elements, in the same method. Most of those were relaxed by a learned potential and then loosely by DFT, which in a few left the potential's cell as it was.", "In our tests the cohesive energies of 22 transition metals missed by 0.4 eV per atom on average, and a compound carries its elements' errors in proportion.", "A label such as S1 counts that element's sites, in the structure's order.", "Our list of phases has no other structure of this formula, so none was compared.", "The gap in r²SCAN is typically 20 to 30% too narrow, by our tests."], "values": {"formation_energy_eV_per_atom": -1.156, "energy_above_hull_meV_per_atom": 51, "cohesive_energy_eV_per_atom": 4.15, "band_gap_eV": 1.79, "gap_is_direct": false, "least_direct_gap_eV": 1.84, "density_g_per_cm3": 3.9, "volume_Å3_per_atom": 22.8, "magnetic_order": "none", "dimensions_of_bonding": 3, "is_polar": false, "nearest_neighbours_Å": {"Ga–S": 2.25, "In–S": 2.54, "Y–S": 2.7}, "neighbours": {"Y": "6 S (2 at 2.70, 2 at 2.71 and 2 at 2.80 Å) [YS₆ octahedron, angles 76 to 97°]", "In": "6 S (2 at 2.54, 2 at 2.63 and 2 at 2.80 Å) [InS₆ octahedron, uneven bonds, angles 75 to 105°]", "Ga": "4 S at 2.25 to 2.31 Å [GaS₄ tetrahedron, angles 106 to 113°]", "S1": "1 Ga at 2.31 Å, 2 Y at 2.71 and 2.80 Å and 1 In at 2.80 Å", "S2": "1 Ga at 2.25 Å, 1 In at 2.54 Å and 1 Y at 2.70 Å", "S3": "2 Ga at 2.27 and 2.30 Å (114° apart) and 1 In at 2.63 Å"}, "shortest_distances_of_other_pairs_Å": {"Ga–Ga": 3.83, "Y–In": 3.92, "Y–Y": 3.99}, "lowest_mixture_of_other_formulas": [{"formula": "InGaS3", "space_group": "Cmc2_1", "share_of_atoms": 0.5, "formation_energy_eV_per_atom": -0.798, "structure_is_from": "the Materials Project"}, {"formula": "Y3GaS6", "space_group": "Cmc2_1", "share_of_atoms": 0.333, "formation_energy_eV_per_atom": -2.017, "structure_is_from": "the Materials Project"}, {"formula": "Ga2S3", "space_group": "Cc", "share_of_atoms": 0.167, "formation_energy_eV_per_atom": -0.813, "structure_is_from": "the Materials Project"}], "energy_above_that_mixture_meV_per_atom": 51}, "structure": {"cell": {"a": 12.234, "b": 11.621, "c": 6.551, "beta": 101.7}, "sites": [["Y", "4e", 0, 0.0978, 0.25], ["In", "4e", 0, 0.7166, 0.25], ["Ga", "8f", 0.1886, 0.4145, 0.2881], ["S", "8f", 0.1185, 0.0926, 0.6478], ["S", "8f", 0.1269, 0.2552, 0.1042], ["S", "8f", 0.1387, 0.4206, 0.608]], "relaxed_in": "r²SCAN", "before_relaxation": {"source": "a calculated one from the Alexandria database", "space_group": "C2/c", "cell": {"a": 12.342, "b": 11.715, "c": 6.596, "beta": 101.85}, "sites": [["Y", "4e", 0, 0.098, 0.25], ["In", "4e", 0, 0.7161, 0.25], ["Ga", "8f", 0.1891, 0.4148, 0.287], ["S", "8f", 0.1174, 0.092, 0.6482], ["S", "8f", 0.1272, 0.2545, 0.1037], ["S", "8f", 0.141, 0.4192, 0.6092]]}}, "notes_on_the_results": {"notes": ["Through its 6 S, Y shares edges with 2 Y and 3 In, and corners with 6 Ga. Through its 6 S, In shares edges with 3 Y, and corners with 8 Ga. Through its 4 S, Ga shares corners with 3 Y, 4 In and 2 Ga (Ga–S–Ga 114°).", "The formation energy is relative to hcp Y (ferromagnetic in r²SCAN, unlike the real metal; the moments lower that metal by about 40 meV per Y atom), tetragonal In, α-Ga and orthorhombic S₈.", "No moments survive from a start with parallel spins.", "The band gap is indirect, from the zone-boundary point k = (1, 0, 0) to Γ. The least direct gap lies at Γ. Here k is in the reciprocal axes of the conventional cell."]}, "run_times": {"relaxation_and_ground_state": ["The learned potential PET-MAD, first guess at the structure, which DFT may not use (20 atoms): 16 s on 4 vCPUs (AMD EPYC).", "r²SCAN single point (20 atoms, 24 k-points, spin-polarised): 24 s on 4 vCPUs (AMD EPYC).", "r²SCAN single point (20 atoms, 90 k-points): 15 s on 16 vCPUs (AMD EPYC).", "r²SCAN relaxation (20 atoms, 24 k-points, 7 steps): 17 s on 16 vCPUs (AMD EPYC).", "r²SCAN single point with band energies, 2 runs (20 atoms, 24 k-points): 9 s (bands at 18 k-points) and 15 s (bands at 68 k-points) on 16 vCPUs (AMD EPYC).", "Together these used 18 vCPU-minutes."]}}